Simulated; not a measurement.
{"formula": "Ag2AlBSe4", "space_group": "I-4", "property": "relaxed structure and formation energy", "method": {"name": "r²SCAN", "program": "dft", "known_error": "On compounds other than oxides and halides in our tests, it missed measured formation enthalpies by 0.06 eV per atom and volumes by 1.6% on average. Its competing phases and elements may have used one too. Put on one zero, their energies agreed within 0.13 meV per atom in nine of ten, but about one magnetic run in fifty ended in another state."}, "notes": ["A learned potential took the relaxation's first steps, and DFT finished it. No distortion of lower symmetry was looked for, except any that an order of spins or orbitals brings, so the crystal may be unstable against one.", "The hull is built from a list of measured and predicted phases of these elements, in the same method. Most of those were relaxed by a learned potential and then loosely by DFT, which in a few left the potential's cell as it was.", "In our tests the cohesive energies of 22 transition metals missed by 0.4 eV per atom on average, and a compound carries its elements' errors in proportion.", "A label such as Ag1 counts that element's sites, in the structure's order.", "Our list of phases has no other structure of this formula, so none was compared.", "r²SCAN puts Cu's and Ag's filled d levels too high, so such a compound's gap is typically 0.6 to 1.1 eV too narrow, and can close."], "structure": {"cell": {"a": 5.87, "c": 10.145}, "sites": [["Ag", "2a", 0, 0, 0], ["Ag", "2c", 0, 0.5, 0.25], ["Al", "2b", 0, 0, 0.5], ["B", "2d", 0, 0.5, 0.75], ["Se", "8g", 0.191, 0.2773, 0.635]], "relaxed_in": "r²SCAN", "before_relaxation": {"source": "a calculated one from the Alexandria database", "space_group": "I-4", "cell": {"a": 5.898, "c": 10.305}, "sites": [["Ag", "2a", 0, 0, 0], ["Ag", "2c", 0, 0.5, 0.25], ["Al", "2b", 0, 0, 0.5], ["B", "2d", 0, 0.5, 0.75], ["Se", "8g", 0.1915, 0.2781, 0.6356]]}}, "values": {"formation_energy_eV_per_atom": -0.425, "energy_above_hull_meV_per_atom": 37, "cohesive_energy_eV_per_atom": 3.63, "band_gap_eV": 1.8, "gap_is_direct": false, "least_direct_gap_eV": 1.86, "density_g_per_cm3": 5.41, "volume_Å3_per_atom": 21.85, "magnetic_order": "none", "dimensions_of_bonding": 3, "is_polar": false, "nearest_neighbours_Å": {"B–Se": 2.08, "Al–Se": 2.4, "Ag–Se": 2.62}, "neighbours": {"Ag1": "4 Se at 2.62 Å [AgSe₄ tetrahedron, angles 106 to 117°]", "Ag2": "4 Se at 2.70 Å [AgSe₄, with angles of 101 and 129°]", "Al": "4 Se at 2.40 Å [AlSe₄ tetrahedron]", "B": "4 Se at 2.08 Å", "Se": "1 B at 2.08 Å, 1 Al at 2.40 Å and 2 Ag at 2.62 and 2.70 Å"}, "shortest_distances_of_other_pairs_Å": {"Ag–Ag": 3.88, "Ag–Al": 3.88}, "lowest_mixture_of_other_formulas": [{"formula": "AgAlSe2", "space_group": "I-42d", "share_of_atoms": 0.438, "formation_energy_eV_per_atom": -0.741, "structure_is_from": "the Materials Project"}, {"formula": "Ag9AlSe6", "space_group": "P2_13", "share_of_atoms": 0.25, "formation_energy_eV_per_atom": -0.291, "structure_is_from": "the Materials Project"}, {"formula": "BSe2", "space_group": "P2_1/c", "share_of_atoms": 0.188, "formation_energy_eV_per_atom": -0.194, "structure_is_from": "the Materials Project"}, {"formula": "BSe", "space_group": "C2/m", "share_of_atoms": 0.125, "formation_energy_eV_per_atom": -0.238, "structure_is_from": "our own calculations"}], "energy_above_that_mixture_meV_per_atom": 37}, "notes_on_the_results": {"notes": ["Through its 4 Se, each Ag shares corners with 4 Ag (Ag–Se–Ag 94°), 4 Al and 4 B. Through its 4 Se, Al shares corners with 8 Ag and 4 B. Through its 4 Se, B shares corners with 8 Ag and 4 Al.", "The formation energy is relative to fcc Ag, fcc Al, α-rhombohedral B and trigonal Se.", "No moments survive from a start with parallel spins.", "The band gap is indirect, from a point near k = (0.57, 0.02, 0) to Γ. The least direct gap lies at Γ. Here k is in the reciprocal axes of the conventional cell."]}, "run_times": {"relaxation_and_ground_state": ["The learned potential PET-MAD, first guess at the structure, which DFT may not use (8 atoms): 10 s on 4 vCPUs (AMD EPYC).", "r²SCAN single point, 2 runs (8 atoms): 10 s (245 k-points) and 13 s (4×4×4 k-mesh, spin-polarised) on 4 vCPUs (AMD EPYC).", "r²SCAN relaxation (8 atoms, 4×4×4 k-mesh, 4 steps): 9 s on 4 vCPUs (AMD EPYC).", "r²SCAN single point with band energies, 2 runs (8 atoms, 4×4×4 k-mesh): 6 s (bands at 13 k-points) and 18 s (bands at 63 k-points) on 4 vCPUs (AMD EPYC).", "Together these used 4.4 vCPU-minutes."]}}